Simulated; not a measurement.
{"formula": "AuGaO2", "space_group": "R-3m", "property": "Mössbauer parameters", "of": {"nucleus": "197Au"}, "method": {"name": "r²SCAN", "program": "dft", "known_error": "Those of linear gold(I) were 11 to 38% too small, and those of square-planar gold(III) up to 1.9 mm/s off, most of all where the measured one is near zero."}, "notes": ["Spin–orbit coupling is left out, which can move the gradients at and beside Au. In our tests it moved some heavy elements' by next to nothing, and Bi's in Bi₂Se₃ by over half."], "caution": "The crystal's structure or ground state is in some doubt; see the notes after the results.", "values": {"sites": {"Au": {"isomer_shift_mm_per_s": null, "quadrupole_splitting_mm_per_s": -1.82, "Vzz_1e21_V_per_m2": -17.1, "asymmetry": 0, "Vzz_axis": "along c (towards a neighbouring O)"}}}, "structure": {"cell": {"a": 3.003, "c": 18.48}, "sites": [["Au", "3a", 0, 0, 0], ["Ga", "3b", 0, 0, 0.5], ["O", "6c", 0, 0, 0.1132]], "relaxed_in": "r²SCAN", "starting_structure": "a calculated one from the Open Quantum Materials Database"}, "ground_state": {"method": "r²SCAN", "program": "dft", "energy_above_hull_meV_per_atom": 3, "magnetic_order": "none"}, "notes_on_the_results": {"notes": ["The parameters are for atoms at rest. Velocities are for the γ ray of 77.3 keV. The splitting has the sign of eQVzz, for the ground level's tabulated quadrupole moment Q of +547 mb (Stone, IAEA, INDC(NDS)-0833, 2021).", "At Au the isomer shift comes out as −0.88 mm/s.", "By Löwdin's projections in the DFT code, Au's d orbitals hold 9.60 electrons, and dxy + dx²−y² − (dxz + dyz)/2 − dz² is +0.30, with z along the axis of Vzz. These counts move charge from anions to cations, so they compare only between sites with like neighbours, and to about 0.03 electron. A positive imbalance makes Vzz more positive, but uneven p orbitals, which aren't counted, often outweigh it.", "The isomer shift is against a source in Pt, from the density at the nucleus by a straight line that is fitted to the measured shifts of 12 sites. It misses those by nearly a fifth of their range, so the shift isn't given as a value.", "The remaining notes are on the crystal's structure and ground state.", "In r²SCAN, a gap as narrow as this crystal's is often half the real one, or less."]}, "run_times": {"this_property": ["r²SCAN single point with electric field gradients (4 atoms, 800 k-points): 16 s on 4 vCPUs (Intel Xeon).", "r²SCAN single point (4 atoms, 800 k-points): 5 s on 4 vCPUs (AMD EPYC).", "Together these used 84 vCPU-seconds."]}}